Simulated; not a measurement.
{"formula": "CsKH4", "space_group": "P1", "property": "effective masses", "method": {"name": "r²SCAN without spin–orbit coupling or phonons, as the bare bands' conductivity masses, averaged over each edge's carriers at 300 K", "program": "The DFT code and BoltzTraP2 26.3.1", "known_error": "In our tests against HSE06 with spin–orbit coupling, r²SCAN's mean masses were 8% off for the electrons of 12 semiconductors and 13% off for the holes of nine, which were mostly too light."}, "notes": ["A carrier's mass is the harmonic mean over directions.", "The distance to the next band is the least at one k-point, among the states within 0.1 eV of the edge.", "Coordinates of k are in the reciprocal axes of the conventional cell.", "The remaining notes are on the crystal's structure and ground state.", "The gap in r²SCAN is typically 20 to 30% too narrow, by our tests."], "values": {"electron_mass_mₑ": 0.84, "electron_masses_by_direction_mₑ": {"at 3° from b": 0.62, "at 8° from the normal to the bc plane": 0.87, "at 10° from the normal to the ab plane": 1.2}, "electron_density_of_states_mass_mₑ": 0.84, "effective_density_of_conduction_states_at_300_K_per_cm3": 1.9e+19, "conduction_bottom_at": "zone-boundary point k = (0, 0, 0.5)", "distance_to_the_next_conduction_band_eV": 0.9, "hole_mass_mₑ": 2.0, "hole_masses_by_direction_mₑ": {"at 23° from [101]": 1.2, "at 15° from [10−1]": 1.9, "at 11° from the normal to the ac plane": 11}, "hole_density_of_states_mass_mₑ": 3.3, "effective_density_of_valence_states_at_300_K_per_cm3": 1.5e+20, "valence_top_at": "zone-boundary point k = (0, 0, 0.5)", "distance_to_the_next_valence_band_eV": 0.2}, "structure": {"cell": {"a": 4.534, "b": 7.635, "c": 8.193, "alpha": 103.53, "beta": 106.74, "gamma": 90.54}, "sites": [["Cs", "1a", 0, 0, 0], ["Cs", "1a", 0.2652, 0.8386, 0.4951], ["K", "1a", 0.3377, 0.3968, 0.5949], ["K", "1a", 0.5739, 0.4747, 0.1307], ["H", "1a", 0.1408, 0.39, 0.2594], ["H", "1a", 0.2621, 0.6794, 0.8238], ["H", "1a", 0.4249, 0.7044, 0.8878], ["H", "1a", 0.4165, 0.1862, 0.8211], ["H", "1a", 0.6288, 0.8505, 0.2255], ["H", "1a", 0.7515, 0.1079, 0.4545], ["H", "1a", 0.8088, 0.1578, 0.5506], ["H", "1a", 0.8485, 0.6243, 0.6427]], "relaxed_in": "r²SCAN", "starting_structure": "a calculated one from the Alexandria database"}, "ground_state": {"method": "r²SCAN", "program": "dft", "energy_above_hull_meV_per_atom": 47, "magnetic_order": "none"}, "run_times": {"this_property": ["r²SCAN single point with band energies, 5 runs (12 atoms, 45 k-points): from 8 s (bands at 113 k-points) to 16 s (bands at 284 k-points) on 16 vCPUs, summing to 58 s.", "BoltzTraP2, band interpolation and Boltzmann transport (12 atoms, 4 bands, 626 irreducible k-points): 9 s on 4 vCPUs (AMD EPYC).", "Together these used 16 vCPU-minutes."]}}